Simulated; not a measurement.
{"formula": "PbTi4(PO4)6", "space_group": "R-3", "property": "Seebeck coefficient against doping and temperature", "of": {"carriers": "holes"}, "method": {"name": "Boltzmann equation at a constant relaxation time, on r²SCAN's bands with spin–orbit coupling", "program": "The DFT code and BoltzTraP2 26.3.1", "known_error": "In our only tests with gaps over 1 eV in r²SCAN, on three oxides and TiCoSb, whose gaps reach 2.2 eV, it fell short of all 14 measured coefficients, typically by a third."}, "notes": ["BoltzTraP2 interpolated the bands from 24 k-points that symmetry leaves distinct, and misses further points near the edges by about 4 meV.", "Each mass is that of one parabolic band with as many holes and the same conductivity or Seebeck coefficient.", "The values without an axis are for grains of all orientations side by side.", "While one sign of carrier conducts, the coefficient depends on how the relaxation time changes with energy, and not on its length. The second set of values has scattering in proportion to the density of states, which in doped crystals missed measurements by more, nearly always falling short, and sometimes had the wrong sign.", "Doping only moves the Fermi level in the static crystal's bands, which is crude at 10²¹ per cm³. Phonon drag and polarons are left out, and whether the crystal can be so doped or so heated isn't calculated.", "The remaining notes are on the crystal's structure and ground state.", "In a wide-gap oxide of Ti, V, Nb, Ta, Mo or W, the gap in r²SCAN is typically 0 to 15% below the measured edge of absorption, by our tests."], "caution": "Some of these results are doubtful; see the notes after them.", "structure": {"cell": {"a": 8.339, "c": 22.755}, "sites": [["Pb", "3a", 0, 0, 0], ["Ti", "6c", 0, 0, 0.1497], ["Ti", "6c", 0, 0, 0.3544], ["P", "18f", 0.0025, 0.2848, 0.7482], ["O", "18f", 0.0114, 0.1878, 0.0916], ["O", "18f", 0.0171, 0.8205, 0.1945], ["O", "18f", 0.0693, 0.217, 0.3999], ["O", "18f", 0.0755, 0.2174, 0.6979]], "relaxed_in": "r²SCAN", "starting_structure": "a calculated one from the Materials Project"}, "values": {"net_doping_per_cm3": [1e+18, 1e+19, 1e+20, 1e+21], "seebeck_coefficient_microvolt_per_K": {"300 K": [767, 569, 370, 172], "600 K": [823, 625, 427, 228], "900 K": [857, 659, 460, 262]}, "seebeck_coefficient_with_scattering_by_density_of_states_microvolt_per_K": {"300 K": [715, 517, 320, 141], "600 K": [820, 622, 424, 233], "900 K": [865, 667, 469, 273]}, "seebeck_coefficient_by_axis_microvolt_per_K": {"a": {"300 K": [772, 574, 375, 177], "600 K": [828, 629, 431, 233], "900 K": [861, 663, 465, 266]}, "c": {"300 K": [761, 563, 364, 165], "600 K": [817, 619, 420, 222], "900 K": [851, 653, 454, 256]}}, "conductivity_over_relaxation_time_1e18_per_ohm_m_s": {"300 K": [0.0019, 0.019, 0.18, 1.6], "600 K": [0.0011, 0.011, 0.11, 0.98], "900 K": [0.0008, 0.008, 0.079, 0.75]}, "conductivity_over_relaxation_time_by_axis_1e18_per_ohm_m_s": {"a": {"300 K": [0.0016, 0.016, 0.15, 1.3], "600 K": [0.00092, 0.0092, 0.092, 0.85], "900 K": [0.0007, 0.007, 0.07, 0.66]}, "c": {"300 K": [0.0025, 0.025, 0.25, 2.1], "600 K": [0.0014, 0.014, 0.14, 1.2], "900 K": [0.00099, 0.0099, 0.098, 0.93]}}, "fermi_level_below_the_valence_band_top_eV": {"300 K": [-0.18, -0.13, -0.07, 0.0], "600 K": [-0.42, -0.3, -0.18, -0.06], "900 K": [-0.66, -0.49, -0.31, -0.12]}, "conductivity_mass_in_electron_masses": {"300 K": [15, 15, 15, 18], "600 K": [26, 26, 27, 29], "900 K": [35, 35, 36, 37]}, "seebeck_mass_in_electron_masses": {"300 K": [8.3, 8.3, 8.2, 7.5], "600 K": [6.4, 6.4, 6.4, 6.1], "900 K": [5.6, 5.6, 5.6, 5.4]}, "highest_power_factor_over_relaxation_time_1e10_W_per_m_K2_s": {"300 K": 4.8, "600 K": 5.1, "900 K": 5.2}, "doping_at_that_power_factor_per_cm3": {"300 K": 7e+20, "600 K": 1e+21, "900 K": 1e+21}, "seebeck_coefficient_at_that_power_factor_microvolt_per_K": {"300 K": 198, "600 K": 228, "900 K": 262}, "gap_of_these_bands_eV": 3.34}, "ground_state": {"method": "r²SCAN", "program": "dft", "energy_above_hull_meV_per_atom": 0, "magnetic_order": "none"}, "notes_on_the_results": {"notes": ["The holes are so heavy that they may hop rather than move in bands, which the calculation assumes.", "The bands have a gap of 3.34 eV, against a gap of 3.35 eV without spin–orbit coupling.", "Within 0.3 eV of their top, the valence bands have maxima at the zone-boundary point k = (0, 0, 1.5) (one valley), at Γ (one valley, shared by 2 bands, 0.01 eV lower), at Γ (one valley, 0.09 eV lower), at a point near k = (0.37, 0.02, 1.4) (one valley, 0.10 eV lower) and further off at other points. Here k is in the reciprocal axes of the conventional cell. Valleys with a barrier of under 15 meV between them count as one.", "The highest power factor is sought among the dopings of 10¹⁷ to 10²¹ per cm³ that give the coefficient the carriers' own sign, and leave the Fermi level within 0.5 eV of the gap. At 600 and 900 K it is still rising at one of those limits."]}, "run_times": {"this_property": ["r²SCAN+SOC single point with band energies, 2 runs (35 atoms, 25 k-points): 38 s (bands at 18 k-points) and 64 s (bands at 42 k-points) on 16 vCPUs (Intel Xeon).", "BoltzTraP2, band interpolation and Boltzmann transport (35 atoms, 28 bands, 24 irreducible k-points): 6 s on 4 vCPUs (Intel Xeon).", "BoltzTraP2, band interpolation and search for valleys (35 atoms, 28 bands, 24 irreducible k-points): 2 s on 4 vCPUs (Intel Xeon).", "Together these used 28 vCPU-minutes."]}}